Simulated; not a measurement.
{"material": "amorphous Be₀.₅Ta₀.₅O₁.₅N₀.₁₇ on GaN", "family": "amorphous insulators on GaN and silicon carbide", "design": {"channel": "GaN", "host": "Be", "guest": "Ta", "share": 0.5, "nitrogen": 0.1}, "what": "one cell of amorphous Be₀.₅Ta₀.₅O₁.₅N₀.₁₇", "formula": "Be21Ta21N7O63", "method": "Quenched from the melt with the learned potential PET-MAD, which also gave the vibrations, and relaxed with its cell in r²SCAN (our DFT code). The gap with vibrations is from one snapshot, so its difference from the gap at rest is noisy. A gap is at Γ. It passes over one filled level for every 20 anions, and up to as many empty ones that are spread over fewer than ten atoms. The optical permittivity is from r²SCAN in VASP.", "check_against_measurements": {"summary": "Barriers for holes were compared with 18 photoemission values from three groups, mostly of simple oxides on GaN. A change of insulator within one group's values was 0.63 eV off, against 1.03 eV for predicting no change, but among the metal oxides alone it was hardly better than predicting no change. Barriers for electrons failed the same check (1.6 eV off, no better than no change), and oxynitrides, the interface's own dipole and the other properties are unchecked.", "properties": {"barrier for holes": {"bar": "missed, with an error in a change of 0.63 eV, where 0.5 was allowed and predicting no change gives 1.03", "least_change_taken_as_resolved": "0.65 eV"}}, "failed": {"barrier for electrons": "an error in a change of 1.63 eV, against a bar of 0.50 and 1.60 for predicting no change"}}, "known_limit": "Against 12 measured cases on GaN and SiC, ten of this method's conduction edges were within about 0.8 eV, as often high as low. MgO's was about 3 eV too low, and that of an oxide of Al and Ti 1.5 eV too high. So a change in the barrier for electrons between insulators was no better than predicting none.", "caveats": ["By our own rule, a cell is partly crystallised if its cations' strongest Bragg peak is over half a perfect crystal's. Glassy ones have 0.15 to 0.4 of it, and some lie between.", "The hybrid's gaps of these glasses can miss those of real films by about 2 eV either way. Silica's is 9.9 eV against a measured 8.9 (Afanas'ev and Stesmans, 2000), and MgO's barriers on GaN are 2.3 eV for holes and 0.1 for electrons, against a measured 1.2 and 2.8 (Supardan and colleagues, 2019)."], "quench_ps": 14.7, "partly_crystallised": false, "density_g_cm3": 5.926, "optical_permittivity_zz": 3.819, "gap_ev": {"r2scan": 3.746, "hse06": 4.711, "dielectric_dependent_pbe0": 5.576, "dielectric_dependent_pbe0_with_vibrations": 5.419}, "cations": {"Be": {"anions_around": 3.429, "median_bond_angstrom": 1.577}, "Ta": {"anions_around": 5.429, "median_bond_angstrom": 1.957}}, "largest_force_left_ev_angstrom": 0.029, "structure_from_learned_potential": {"lattice_angstrom": [[11.251, 0.0, 0.0], [0.0, 11.251, 0.0], [0.0, 0.0, 11.251]], "sites_fractional": [["N", 0.9715, 0.3456, 0.0685], ["O", 0.9802, 0.1874, 0.4934], ["Ta", 0.0015, 0.3856, 0.9067], ["Ta", 0.9727, 0.7548, 0.9188], ["Be", 0.1193, 0.3904, 0.6266], ["O", 0.7123, 0.5465, 0.9672], ["O", 0.0664, 0.2885, 0.2992], ["Be", 0.3338, 0.9167, 0.5511], ["Be", 0.4557, 0.7161, 0.0213], ["O", 0.5461, 0.4701, 0.1979], ["Be", 0.2459, 0.7419, 0.0212], ["O", 0.7065, 0.9203, 0.215], ["O", 0.0867, 0.0914, 0.6762], ["Be", 0.431, 0.8693, 0.3843], ["Be", 0.3815, 0.6639, 0.7383], ["Be", 0.3272, 0.0919, 0.8973], ["Ta", 0.0983, 0.7887, 0.6097], ["O", 0.0971, 0.4051, 0.4924], ["Be", 0.6426, 0.8464, 0.3557], ["O", 0.0801, 0.2453, 0.8697], ["O", 0.4693, 0.5791, 0.9957], ["O", 0.077, 0.6903, 0.7535], ["Ta", 0.7796, 0.1567, 0.8812], ["Ta", 0.2696, 0.2324, 0.1301], ["O", 0.5779, 0.2198, 0.1385], ["O", 0.825, 0.0617, 0.7564], ["O", 0.9249, 0.4861, 0.2994], ["Be", 0.6652, 0.0409, 0.4549], ["O", 0.5998, 0.6783, 0.5969], ["O", 0.846, 0.3087, 0.8549], ["O", 0.5755, 0.7469, 0.0832], ["O", 0.5154, 0.385, 0.3987], ["O", 0.7455, 0.6162, 0.2117], ["O", 0.6644, 0.9028, 0.7155], ["Ta", 0.8376, 0.9797, 0.135], ["Ta", 0.897, 0.9028, 0.4299], ["Ta", 0.8132, 0.6123, 0.3664], ["O", 0.8093, 0.7431, 0.8216], ["O", 0.0087, 0.4109, 0.7095], ["O", 0.6001, 0.1427, 0.386], ["O", 0.2629, 0.6224, 0.0831], ["Be", 0.7964, 0.5863, 0.8592], ["O", 0.6835, 0.5383, 0.4448], ["O", 0.8885, 0.8484, 0.0393], ["N", 0.2681, 0.4003, 0.0977], ["O", 0.4493, 0.9954, 0.8735], ["Ta", 0.3217, 0.4928, 0.9594], ["Ta", 0.0652, 0.0646, 0.8328], ["O", 0.5249, 0.4094, 0.6466], ["O", 0.9375, 0.0967, 0.9662], ["Ta", 0.6003, 0.2777, 0.294], ["O", 0.6147, 0.1801, 0.8712], ["O", 0.422, 0.2147, 0.5602], ["O", 0.603, 0.9181, 0.4753], ["O", 0.8928, 0.1492, 0.1767], ["Be", 0.8525, 0.1711, 0.5249], ["Be", 0.4769, 0.4897, 0.3155], ["N", 0.1721, 0.6683, 0.5121], ["Be", 0.2235, 0.5234, 0.1657], ["O", 0.401, 0.7922, 0.5041], ["N", 0.9853, 0.9007, 0.8121], ["Ta", 0.5316, 0.5325, 0.5348], ["O", 0.1283, 0.155, 0.1046], ["O", 0.3973, 0.3836, 0.8599], ["O", 0.5218, 0.8217, 0.2943], ["O", 0.3612, 0.8022, 0.9823], ["O", 0.2084, 0.0222, 0.8908], ["O", 0.0503, 0.9369, 0.5012], ["O", 0.723, 0.0586, 0.0186], ["O", 0.4516, 0.7789, 0.765], ["Be", 0.0799, 0.2669, 0.4373], ["Ta", 0.6257, 0.5841, 0.0959], ["Be", 0.995, 0.1747, 0.0722], ["Ta", 0.0745, 0.5613, 0.4145], ["O", 0.9028, 0.5392, 0.5165], ["O", 0.1465, 0.4852, 0.8953], ["Be", 0.4328, 0.0475, 0.7462], ["Ta", 0.3903, 0.3114, 0.7003], ["O", 0.2293, 0.875, 0.6401], ["Be", 0.4129, 0.8618, 0.8717], ["O", 0.5116, 0.9736, 0.1071], ["Be", 0.1608, 0.5997, 0.8147], ["O", 0.9683, 0.6987, 0.3759], ["O", 0.9328, 0.5804, 0.9142], ["O", 0.437, 0.9737, 0.6366], ["Be", 0.0748, 0.0906, 0.5368], ["Ta", 0.8341, 0.8787, 0.7268], ["O", 0.3613, 0.1612, 0.7732], ["Be", 0.3355, 0.6639, 0.5028], ["O", 0.9035, 0.8022, 0.5938], ["N", 0.8065, 0.0312, 0.4867], ["O", 0.171, 0.5412, 0.2874], ["O", 0.9345, 0.9377, 0.2703], ["O", 0.7921, 0.2867, 0.581], ["O", 0.3606, 0.2189, 0.2765], ["O", 0.246, 0.3713, 0.6655], ["Ta", 0.3421, 0.1445, 0.4293], ["O", 0.7575, 0.3191, 0.2915], ["O", 0.771, 0.5155, 0.7387], ["O", 0.1846, 0.169, 0.4714], ["Ta", 0.545, 0.8367, 0.6207], ["Ta", 0.8577, 0.4286, 0.6353], ["Be", 0.5697, 0.8658, 0.171], ["O", 0.3876, 0.5973, 0.6184], ["O", 0.1176, 0.7654, 0.9883], ["O", 0.2942, 0.6183, 0.8309], ["Ta", 0.5323, 0.1045, 0.0181], ["O", 0.4229, 0.5804, 0.4048], ["N", 0.3703, 0.1674, 0.0149], ["N", 0.3467, 0.9836, 0.4142], ["O", 0.7635, 0.7792, 0.3934], ["Ta", 0.9254, 0.3236, 0.2297]]}, "structure_after_r2scan": {"lattice_angstrom": [[11.474, -0.127, 0.261], [-0.127, 10.865, -0.101], [0.261, -0.101, 11.461]], "sites_fractional": [["N", 0.9782, 0.3467, 0.0684], ["O", 0.9791, 0.1946, 0.5118], ["Ta", 0.001, 0.3931, 0.9087], ["Ta", 0.9811, 0.7556, 0.9133], ["Be", 0.1134, 0.3911, 0.6264], ["O", 0.7116, 0.5409, 0.9726], ["O", 0.0586, 0.2857, 0.3024], ["Be", 0.341, 0.921, 0.5549], ["Be", 0.461, 0.7198, 0.027], ["O", 0.5422, 0.466, 0.2024], ["Be", 0.2477, 0.7495, 0.0136], ["O", 0.7062, 0.9162, 0.2212], ["O", 0.0944, 0.0938, 0.6766], ["Be", 0.437, 0.8663, 0.3885], ["Be", 0.3821, 0.6622, 0.7356], ["Be", 0.3322, 0.0926, 0.8983], ["Ta", 0.0981, 0.7957, 0.6153], ["O", 0.098, 0.4092, 0.4939], ["Be", 0.6467, 0.8463, 0.3498], ["O", 0.0828, 0.2491, 0.8668], ["O", 0.4665, 0.577, 0.0093], ["O", 0.0826, 0.6845, 0.7528], ["Ta", 0.7867, 0.1499, 0.8916], ["Ta", 0.2645, 0.2299, 0.1297], ["O", 0.5761, 0.2227, 0.1365], ["O", 0.8277, 0.0558, 0.7615], ["O", 0.9301, 0.493, 0.2935], ["Be", 0.6715, 0.0458, 0.4476], ["O", 0.5949, 0.6749, 0.5857], ["O", 0.8488, 0.3091, 0.8666], ["O", 0.5806, 0.7505, 0.0825], ["O", 0.5054, 0.3776, 0.3965], ["O", 0.7416, 0.6134, 0.2138], ["O", 0.6709, 0.8965, 0.7045], ["Ta", 0.8395, 0.9752, 0.138], ["Ta", 0.9007, 0.8988, 0.4294], ["Ta", 0.8095, 0.6073, 0.3639], ["O", 0.81, 0.7395, 0.8333], ["O", 0.0031, 0.411, 0.7096], ["O", 0.613, 0.1468, 0.3764], ["O", 0.2522, 0.6306, 0.0811], ["Be", 0.7959, 0.5829, 0.8637], ["O", 0.6791, 0.5287, 0.4388], ["O", 0.8956, 0.8437, 0.0391], ["N", 0.262, 0.402, 0.0962], ["O", 0.4543, 0.9978, 0.8719], ["Ta", 0.3191, 0.4986, 0.9622], ["Ta", 0.0752, 0.0696, 0.8315], ["O", 0.5199, 0.4061, 0.6406], ["O", 0.9426, 0.0927, 0.964], ["Ta", 0.6049, 0.2837, 0.2864], ["O", 0.6252, 0.1738, 0.8826], ["O", 0.4011, 0.2192, 0.5558], ["O", 0.6039, 0.9221, 0.4694], ["O", 0.8959, 0.1462, 0.1747], ["Be", 0.8514, 0.1686, 0.533], ["Be", 0.4647, 0.4829, 0.3156], ["N", 0.1689, 0.6734, 0.5123], ["Be", 0.2164, 0.5294, 0.1647], ["O", 0.4035, 0.7923, 0.508], ["N", 0.9898, 0.8978, 0.8031], ["Ta", 0.5241, 0.5258, 0.5263], ["O", 0.1268, 0.1496, 0.0987], ["O", 0.3919, 0.3941, 0.8527], ["O", 0.5252, 0.8145, 0.2965], ["O", 0.3705, 0.8043, 0.9833], ["O", 0.2135, 0.0236, 0.8847], ["O", 0.0466, 0.9397, 0.5044], ["O", 0.7283, 0.0524, 0.0275], ["O", 0.4564, 0.7785, 0.76], ["Be", 0.0746, 0.2676, 0.4376], ["Ta", 0.6248, 0.5836, 0.1005], ["Be", 0.9986, 0.1732, 0.0673], ["Ta", 0.0714, 0.5657, 0.4155], ["O", 0.8942, 0.5296, 0.5107], ["O", 0.1463, 0.4901, 0.8994], ["Be", 0.4414, 0.0517, 0.7477], ["Ta", 0.3776, 0.3169, 0.6973], ["O", 0.2293, 0.883, 0.6376], ["Be", 0.4208, 0.8589, 0.8697], ["O", 0.513, 0.972, 0.112], ["Be", 0.1673, 0.602, 0.8156], ["O", 0.9647, 0.7028, 0.3843], ["O", 0.9316, 0.5744, 0.9116], ["O", 0.4433, 0.9788, 0.637], ["Be", 0.072, 0.0932, 0.5422], ["Ta", 0.834, 0.8705, 0.7314], ["O", 0.3689, 0.1657, 0.7766], ["Be", 0.3331, 0.6611, 0.5052], ["O", 0.9013, 0.7973, 0.5968], ["N", 0.8078, 0.0315, 0.4795], ["O", 0.1689, 0.547, 0.2884], ["O", 0.9304, 0.9326, 0.2694], ["O", 0.7833, 0.2801, 0.5908], ["O", 0.3488, 0.218, 0.2704], ["O", 0.2332, 0.3717, 0.6712], ["Ta", 0.3323, 0.1487, 0.4236], ["O", 0.7593, 0.3309, 0.2751], ["O", 0.7712, 0.5149, 0.7426], ["O", 0.1752, 0.1649, 0.4628], ["Ta", 0.5489, 0.8391, 0.6143], ["Ta", 0.8573, 0.4249, 0.6383], ["Be", 0.5722, 0.867, 0.1756], ["O", 0.3813, 0.5917, 0.6173], ["O", 0.1234, 0.7714, 0.9747], ["O", 0.2963, 0.6265, 0.8343], ["Ta", 0.5309, 0.1034, 0.0188], ["O", 0.4143, 0.576, 0.4059], ["N", 0.3724, 0.1658, 0.0177], ["N", 0.353, 0.984, 0.4175], ["O", 0.7624, 0.7773, 0.3952], ["Ta", 0.9287, 0.3252, 0.2267]]}, "run_times": ["r²SCAN and HSE06 on the channel's crystal in our DFT code (4 atoms): 11 s on 16 vCPUs (Intel Xeon).", "melt, quench and vibrations of the glass with PET-MAD, 6 runs (112 atoms): 2,240 to 4,378 s each on 4 vCPUs (AMD EPYC).", "r²SCAN relaxation of the glass in our DFT code, 6 runs (112 atoms): 217 to 335 s each on 16 vCPUs (Intel Xeon).", "levels of the glass in our DFT code, once with HSE06 and twice with dielectric-dependent PBE0, 6 runs (112 atoms): 156 to 356 s each on 16 vCPUs (AMD EPYC, Intel Xeon).", "melt and quench of the insulator on the channel with PET-MAD, 10 runs (294 atoms): 914 to 3,107 s each on 16 vCPUs (AMD EPYC, Intel Xeon).", "r²SCAN relaxation of the stack in our DFT code, 10 runs (384 atoms): 375 to 1,155 s each on 16 vCPUs (AMD EPYC, Intel Xeon)."]}